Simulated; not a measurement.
{"formula": "BN", "space_group": "F-43m", "property": "a dopant's or impurity's charge states, levels and formation energy", "of": {"defect": "Ti on B's site"}, "series": ["Guests on B's site in BN (F-43m)", "Ti on B's site in different crystals"], "results": {"r²SCAN": {"method": {"name": "r²SCAN supercell at one k-point, searched from several starting structures in PBEsol, corrected for its size, and set against HSE06's band edges, with the energies of the states that are stable or nearly so from a larger supercell of 280 atoms", "program": "VASP 6.6.1 for the supercells and the alignment of the band edges, and our DFT code for the host's permittivities, gap in HSE06 and competing phases, with our own scripts for the search, the relaxations and the size correction", "known_error": "As it's run here, against 45 measured levels of 3d metals on a site (19 in Si or Ge), this method was 0.21 eV off on average, or 17% of the gap (101% at worst), and mostly too high, where guessing mid-gap is 24% off. Any that it didn't find in the gap (8) count as at its edge. That missed our pass mark, since it often mistook the change from one guest to another. As it's run here, 30 levels of 3d metals were 0.19 eV from measured ones on average, or 22% of their mean depth, and mostly too high. Any that it didn't find in the gap (1) count as at its edge. The tests of the method as it's run here weren't blind: the calculation, and our rules for which values count, were refined after results on those cases had been seen, though nothing was fitted to them. With earlier builds and no larger supercell, a blind test passed our mark on 28 levels of Ti to Cu, nearly all in tetrahedral semiconductors, whose depths were 0.18 eV from measured ones on average (21% of the mean depth), though both in gaps of over 3.5 eV were 0.8 eV too high. Formation energies were checked only for 8 interstitial 3d metals in Si, and were 0.43 eV (16%) from measured ones on average, and mostly too low.", "formation_energies": "They are VASP's, all lowered by 0.26 eV, which is our DFT code's difference from it on single points at a charge of +1, each with its own elements. That is because VASP's PAW files here are lighter."}, "values": {"host_band_gap_in_HSE06_eV": 5.79, "stable_charges": [1, 0, -1], "transition_levels": [{"charges": "+1/0", "above_valence_band_eV": 3.65, "below_conduction_band_eV": 2.14}, {"charges": "0/-1", "above_valence_band_eV": 5.56, "below_conduction_band_eV": 0.23}], "formation_energy_with_fermi_level_at_valence_band_top_eV": {"+1": 3.89, "0": 7.53, "-1": 13.09}, "formation_energy_with_fermi_level_in_mid_gap_eV": 6.78, "growth_for_these_energies": {"favours_the_defect": "most", "chemical_potentials_from_elements_at_0_K_eV": {"Ti": -1.97, "B": -0.7}, "in_equilibrium_with": ["solid TiN from the Materials Project"]}, "unpaired_electrons": {"+1": 0, "0": 1, "-1": 2}, "capture_of_a_carrier": {"charge_before": 0, "captures": "hole", "zero_phonon_line_eV": 3.65, "relaxation_energy_eV": 0.51, "mean_phonon_energy_meV": 127, "huang_rhys_factor": 4.0, "classical_barrier_to_nonradiative_capture_eV": 4.87, "emission_peak_if_radiative_eV": 3.14, "emission_width_at_300_K_eV": 0.6}}, "bader_charges": {"method": "Bader's partition of r²SCAN's density in our DFT code, on VASP's structures and spins, in units of e. They are usually much smaller than formal charges.", "by_the_cell's_charge": {"+1": {"guest": 1.98, "atom_that_it_replaces": 2.26, "nearest_neighbours": [{"element": "N", "count": 4, "mean_charge": -2.04, "in_the_perfect_crystal": -2.26}]}, "0": {"guest": 1.7, "atom_that_it_replaces": 2.26, "nearest_neighbours": [{"element": "N", "count": 4, "mean_charge": -2.16, "in_the_perfect_crystal": -2.26}]}, "−1": {"guest": 1.37, "atom_that_it_replaces": 2.26, "nearest_neighbours": [{"element": "N", "count": 4, "mean_charge": -2.25, "in_the_perfect_crystal": -2.26}]}}}, "second_code": {"method": "Our DFT code repeated the stable states in r²SCAN as single points on VASP's structures and spins, with its own PAW files and its own energies of the elements. It then searched each for a lower electronic state, with the spin free and the atoms held. The structures, the band edges, any change in a larger supercell and any hydrogen-like estimate are taken from the first calculation, so those aren't checked.", "levels_above_valence_band": {"(+1/0)": {"VASP_eV": 3.65, "dft_eV": 3.61, "difference_as_percent_of_the_gap": -0.6}, "(0/−1)": {"VASP_eV": 5.56, "dft_eV": 5.54, "difference_as_percent_of_the_gap": -0.2}}, "formation_energy_from_the_elements_in_mid_gap": {"VASP_eV": 5.77, "dft_eV": 5.51, "difference_as_percent": -4.5}, "search_by_charge": {"+1": "It found no state more than 0.05 eV lower.", "0": "It found no state more than 0.05 eV lower.", "−1": "It found no state more than 0.05 eV lower."}}, "g0w0": {"method": "Our DFT code ran G₀W₀ from r²SCAN, without spin–orbit coupling, on the host's own cell, with a k-mesh of 6×6×6, and on the defect's closed shells, with the supercell's 128 sites and one k-point. A closed shell's quasiparticle gives the level with the atoms held, and our own code corrects that for the cell's size, taking its charge as a point. VASP's energy of the relaxation that follows is added where an electron leaves, and subtracted where one arrives. A level that takes several electrons at once is the mean of its steps. These levels weren't converged in the cell's size or checked against measurements, and a d or f level can depend strongly on the functional from which G₀W₀ starts.", "host's_gap_eV": 6.64, "levels": {"(+1/0)": {"r²SCAN's_level_as_percent_of_HSE06's_gap": 63, "G₀W₀'s_level_above_its_valence_band_eV": 3.82, "as_percent_of_its_gap": 58, "steps": [{"from_charge": 1, "to_charge": 0, "G₀W₀'s_level_with_the_atoms_held_eV": 4.41, "r²SCAN's_relaxation_energy_eV": 0.49, "change_in_a_larger_supercell_eV": -0.09}]}}}}, "HSE06": {"method": {"name": "HSE06 supercell at one k-point, with the atoms relaxed from where r²SCAN left them after a search in PBEsol, and corrected for its size, with r²SCAN's changes of energy in a larger supercell of 280 atoms", "program": "Our DFT code, after the semilocal runs in VASP 6.6.1, with our own scripts for the search, the relaxations and the size correction", "known_error": "As it's run here, against 45 measured levels of 3d metals on a site (19 in Si or Ge), this method was 0.18 eV off on average, or 16% of the gap (101% at worst), where guessing mid-gap is 24% off. Any that it didn't find in the gap (7) count as at its edge. That missed our pass mark, since it often mistook the change from one guest to another. As it's run here, 30 levels of 3d metals were 0.18 eV from measured ones on average, or 21% of their mean depth. Any that it didn't find in the gap (5) count as at its edge. The tests of the method as it's run here weren't blind: the calculation, and our rules for which values count, were refined after results on those cases had been seen, though nothing was fitted to them."}, "values": {"host_band_gap_eV": 5.79, "stable_charges": [1, 0, -1], "transition_levels": [{"charges": "+1/0", "above_valence_band_eV": 3.25, "below_conduction_band_eV": 2.54}, {"charges": "0/-1", "above_valence_band_eV": 5.43, "below_conduction_band_eV": 0.36}], "capture_of_a_carrier": {"charge_before": 0, "captures": "hole", "zero_phonon_line_eV": 3.25, "relaxation_energy_eV": 0.5, "mean_phonon_energy_meV": 132, "huang_rhys_factor": 3.8, "classical_barrier_to_nonradiative_capture_eV": 3.79, "emission_peak_if_radiative_eV": 2.75, "emission_width_at_300_K_eV": 0.61}}}, "DD-RSH-CAM": {"method": {"name": "DD-RSH-CAM supercell at one k-point, with the atoms relaxed from where r²SCAN left them after a search in PBEsol, and corrected for its size, with r²SCAN's changes of energy in a larger supercell of 280 atoms", "program": "Our DFT code, after the semilocal runs in VASP 6.6.1, with our own scripts for the search, the relaxations and the size correction", "known_error": "As it's run here, against 42 measured levels of 3d metals on a site (19 in Si or Ge), this method was 0.23 eV off on average, or 19% of the gap (89% at worst), where guessing mid-gap is 24% off. Any that it didn't find in the gap (7) count as at its edge. That missed our pass mark, since it often mistook the change from one guest to another. It gave no value for 3 more. As it's run here, 27 levels of 3d metals were 0.44 eV from measured ones on average, or 51% of their mean depth. We count that as a miss. Any that it didn't find in the gap (7) count as at its edge. It gave no value for 3 more, which may be the harder ones. The tests of the method as it's run here weren't blind: the calculation, and our rules for which values count, were refined after results on those cases had been seen, though nothing was fitted to them."}, "values": {"host_band_gap_eV": 6.54, "stable_charges": [1, 0, -1], "transition_levels": [{"charges": "+1/0", "above_valence_band_eV": 3.61, "below_conduction_band_eV": 2.93}, {"charges": "0/-1", "above_valence_band_eV": 5.85, "below_conduction_band_eV": 0.69}], "capture_of_a_carrier": {"charge_before": 0, "captures": "hole", "zero_phonon_line_eV": 3.61, "relaxation_energy_eV": 0.53, "mean_phonon_energy_meV": 132, "huang_rhys_factor": 4.0, "classical_barrier_to_nonradiative_capture_eV": 4.44, "emission_peak_if_radiative_eV": 3.08, "emission_width_at_300_K_eV": 0.63}}}}, "agreement": "The functionals r²SCAN, HSE06 and DD-RSH-CAM agree that this defect can turn positive (a donor level) or negative (an acceptor level), and that it is stable at a charge of +1, 0 and −1. A level counts here however deep it is, and needn't dope the crystal. Of the levels that can be compared, (+1/0) differs most: r²SCAN, HSE06 and DD-RSH-CAM put it 63%, 56% and 55% of the way up their gaps, and differ by 8% of the gap. These results aren't independent: the hybrids start from r²SCAN's structures and spins, or from each other's, and try no other charge, and r²SCAN takes HSE06's band edges.", "formation_energy_from_the_elements_in_mid_gap": {"about": "The guest comes from its element at 0 K, and any atom that it replaces returns to its own, so no compound limits their chemical potentials. The Fermi level is in the middle of HSE06's gap, and each method has its own lowest charge there. The elements have r²SCAN's structures and magnetic orders in each method, but for weak moments and moves worth under 0.05 eV, and any change that r²SCAN found in a larger supercell is added in each. Unless it's noted otherwise, the r²SCAN and rev-vdW-DF2 values are VASP's, shifted by our DFT code's difference from it on single points in r²SCAN. The HSE06 value comes from the same code and supercells as its levels, with no dispersion forces. The rev-vdW-DF2 value comes from single points in VASP on r²SCAN's structures and spins, at each charge within 0.5 eV of the lowest in r²SCAN. HSE06's and rev-vdW-DF2's formation energies haven't been checked against measurements. HSE06's value rests on elemental Ti, and a hybrid is poorly suited to a metal with partly filled d bands. The shift of VASP's values is 0.26 eV downwards.", "r²SCAN": {"program": "VASP, shifted towards our DFT code", "charge": 1, "energy_eV": 5.51}, "HSE06": {"program": "our DFT code", "charge": 1, "energy_eV": 5.53, "by_charge_with_fermi_level_at_valence_band_top_eV": {"+1": 2.63, "0": 5.88, "−1": 11.31}}, "rev-vdW-DF2": {"program": "VASP, shifted towards our DFT code", "charge": 1, "energy_eV": 5.77}, "agreement": {"on_the_sign": "they agree", "spread_eV": 0.26, "spread_as_percent_of_the_mean_size": 5}}, "explaining_quantities": {"about": "These are for the first supercell, and the charges that came out stable, except those whose energy is only an estimate. Each functional relaxes from the last one's structure, and stops once it's predicted to gain under 8 meV more (16 in r²SCAN, after its first step), so distances may be a few hundredths of an Å off its own minimum, or still the last one's. One k-point can split bonds that should be equal, by as much as 6% for a soft centre in a narrow gap, and so a splitting of that size doesn't show a real distortion. A guest's move off its site may be false too. Orbitals are Kohn–Sham ones at the supercell's one k-point, which misses the band edges, and count from that functional's own valence-band top with no correction for the cell's charge, so they aren't transition levels. The nearest atoms needn't all be bonded.", "host_band_edges_on_r²SCAN's_structure_with_the_mean_potentials_aligned": {"r²SCAN": {"valence_band_top_eV": 0.0, "conduction_band_bottom_eV": 4.98}, "HSE06": {"valence_band_top_eV": -0.7, "conduction_band_bottom_eV": 5.09}}, "host_static_permittivity_in_r²SCAN_principal_values": [6.9, 6.9, 6.9], "r²SCAN": {"moments_and_shares": "within VASP's atomic spheres", "nearest_atoms_of_the_replaced_atom_Å": {"N": [1.56, 1.56, 1.56, 1.56]}, "by_charge": {"+1": {"no_atom_moved_in_this_functional": true, "nearest_atoms_Å": {"N": [1.8, 1.8, 1.81, 1.81]}, "guest_off_its_site_Å": 0.03, "largest_move_of_a_host_atom_Å": 0.26, "the_cell's_moment_μB": 0, "highest_filled_orbital": {"eV": -0.26, "percent_on_the_guest": 1}, "lowest_empty_orbital": {"eV": 3.05, "percent_on_the_guest": 87}}, "0": {"nearest_atoms_Å": {"N": [1.84, 1.84, 1.85, 1.86]}, "guest_off_its_site_Å": 0.02, "largest_move_of_a_host_atom_Å": 0.29, "the_cell's_moment_μB": 1, "moment_on_the_guest_μB": 0.86, "highest_filled_orbital": {"eV": 3.69, "percent_on_the_guest": 88}, "lowest_empty_orbital": {"eV": 4.35, "percent_on_the_guest": 88}}, "-1": {"nearest_atoms_Å": {"N": [1.86, 1.86, 1.87, 1.92]}, "guest_off_its_site_Å": 0.11, "largest_move_of_a_host_atom_Å": 0.34, "the_cell's_moment_μB": 2, "moment_on_the_guest_μB": 1.54, "highest_filled_orbital": {"eV": 5.05, "percent_on_the_guest": 87}, "lowest_empty_orbital": {"eV": 5.65, "percent_on_the_guest": 26}}}}, "HSE06": {"moments_and_shares": "Hirshfeld's and Voronoi's, in our DFT code", "nearest_atoms_of_the_replaced_atom_Å": {"N": [1.56, 1.56, 1.56, 1.56]}, "by_charge": {"+1": {"nearest_atoms_Å": {"N": [1.8, 1.8, 1.81, 1.81]}, "guest_off_its_site_Å": 0.02, "largest_move_of_a_host_atom_Å": 0.25, "the_cell's_moment_μB": 0, "highest_filled_orbital": {"eV": -0.28, "percent_on_the_guest": 0}, "lowest_empty_orbital": {"eV": 4.29, "percent_on_the_guest": 71}}, "0": {"nearest_atoms_Å": {"N": [1.83, 1.83, 1.85, 1.85]}, "guest_off_its_site_Å": 0.02, "largest_move_of_a_host_atom_Å": 0.28, "the_cell's_moment_μB": 1, "moment_on_the_guest_μB": 0.78, "highest_filled_orbital": {"eV": 3.09, "percent_on_the_guest": 74}, "lowest_empty_orbital": {"eV": 5.75, "percent_on_the_guest": 69}}, "-1": {"nearest_atoms_Å": {"N": [1.87, 1.87, 1.87, 1.89]}, "guest_off_its_site_Å": 0.05, "largest_move_of_a_host_atom_Å": 0.33, "the_cell's_moment_μB": 2, "moment_on_the_guest_μB": 1.45, "highest_filled_orbital": {"eV": 4.97, "percent_on_the_guest": 71}, "lowest_empty_orbital": {"eV": 6.52, "percent_on_the_guest": 6}}}}, "DD-RSH-CAM": {"moments_and_shares": "Hirshfeld's and Voronoi's, in our DFT code", "nearest_atoms_of_the_replaced_atom_Å": {"N": [1.56, 1.56, 1.56, 1.56]}, "by_charge": {"+1": {"nearest_atoms_Å": {"N": [1.79, 1.79, 1.8, 1.8]}, "guest_off_its_site_Å": 0.02, "largest_move_of_a_host_atom_Å": 0.24, "the_cell's_moment_μB": 0, "highest_filled_orbital": {"eV": -0.3, "percent_on_the_guest": 0}, "lowest_empty_orbital": {"eV": 5.42, "percent_on_the_guest": 69}}, "0": {"nearest_atoms_Å": {"N": [1.83, 1.83, 1.85, 1.85]}, "guest_off_its_site_Å": 0.02, "largest_move_of_a_host_atom_Å": 0.28, "the_cell's_moment_μB": 1, "moment_on_the_guest_μB": 0.8, "highest_filled_orbital": {"eV": 2.6, "percent_on_the_guest": 74}, "lowest_empty_orbital": {"eV": 6.84, "percent_on_the_guest": 66}}, "-1": {"nearest_atoms_Å": {"N": [1.88, 1.88, 1.88, 1.88]}, "guest_off_its_site_Å": 0.01, "largest_move_of_a_host_atom_Å": 0.32, "the_cell's_moment_μB": 2, "moment_on_the_guest_μB": 1.48, "highest_filled_orbital": {"eV": 4.67, "percent_on_the_guest": 72}, "lowest_empty_orbital": {"eV": 7.32, "percent_on_the_guest": 4}}}}}, "structure": {"host": {"relaxed_in": "r²SCAN", "relaxed_by": "our DFT code", "cell": {"a": 3.61}, "sites": [["B", "4a", 0, 0, 0], ["N", "4c", 0.25, 0.25, 0.25]], "starting_structure": "a measured one from the Crystallography Open Database"}, "defect_in_r²SCAN": {"supercell_vectors_Å": [[-7.219, 0.0, 7.219], [0.0, 7.219, 7.219], [-7.219, 7.219, 0.0]], "the_16_nearest_atoms_from_the_guest_by_charge_Å": {"+1": [["N", 1.05, 1.05, 1.02], ["N", -1.05, -1.05, 1.01], ["N", -1.04, 1.03, -1.07], ["N", 1.04, -1.03, -1.07], ["B", -0.01, -1.85, 1.82], ["B", 0.01, 1.86, 1.82], ["B", -1.85, -0.01, 1.82], ["B", 1.86, 0.01, 1.82], ["B", -1.85, 1.85, -0.04], ["B", 1.85, -1.85, -0.03], ["B", -1.85, -1.85, -0.03], ["B", 1.85, 1.85, -0.03], ["B", 0.0, -1.85, -1.88], ["B", -1.85, 0.0, -1.88], ["B", 1.85, 0.0, -1.88], ["B", 0.0, 1.85, -1.88]], "0": [["N", -1.08, -1.06, 1.04], ["N", 1.09, 1.06, 1.04], ["N", -1.08, 1.05, -1.08], ["N", 1.08, -1.06, -1.08], ["B", 0.03, 1.83, 1.81], ["B", -0.03, -1.84, 1.81], ["B", -1.85, -0.02, 1.83], ["B", 1.86, 0.02, 1.83], ["B", -0.03, 1.83, -1.86], ["B", 0.03, -1.84, -1.86], ["B", -1.85, 1.85, -0.05], ["B", -1.85, -1.85, 0.0], ["B", 1.85, 1.85, 0.0], ["B", 1.85, -1.85, -0.05], ["B", -1.85, 0.02, -1.87], ["B", 1.85, -0.03, -1.87]], "-1": [["N", 1.03, 1.02, 1.17], ["N", -1.17, 1.02, -1.03], ["N", 1.03, -1.17, -1.03], ["N", -1.1, -1.12, 1.11], ["B", 1.78, 1.77, 0.11], ["B", -0.11, 1.77, -1.78], ["B", 1.78, -0.12, -1.78], ["B", -1.91, 1.76, 0.02], ["B", -0.02, 1.76, 1.91], ["B", -1.91, -0.03, -1.77], ["B", 1.78, -0.03, 1.91], ["B", -0.02, -1.92, -1.77], ["B", 1.77, -1.92, 0.02], ["B", -1.87, -0.1, 1.88], ["B", -1.87, -1.89, 0.09], ["B", -0.09, -1.89, 1.88]]}}}, "notes": {"on all the methods": ["Charges from +1 to −3 were calculated, in a supercell of 128 atoms whose images lie 10.2 Å apart. There, at one mean-value k-point, away from Γ, VASP relaxed 39 defect structures with PBEsol, and then, with r²SCAN, the best at each charge that the defect held. A relaxation stops, often at its first step in the second functional, once it is predicted to gain under 4 meV more in the first or 8 meV in the second (16 after its first step), and that gain is counted. One that runs out of steps may have up to 50 meV left. The size correction (after Kumagai and Oba) uses a static permittivity of 6.9. Of the structures in PBEsol, 20 began from random distortions, at charges of +1, 0 and −1. Where PBEsol left other forms near the best there, the lowest few were relaxed in r²SCAN too. That stage found no clearly lower state that is counted.", "Only the nearest neighbours are listed, so longer bonds may be left out.", "Every value leaves out spin–orbit coupling, which in r²SCAN hardly changes the host's gap.", "The host was relaxed with its symmetry kept. On a coarser k-mesh that both codes took, VASP's gap with the supercell's PAW files differs from our DFT code's in HSE06 by −0.008 eV (−0.1%), and in DD-RSH-CAM by −0.005 eV (−0.1%).", "DD-RSH-CAM's share of exact exchange comes from the electronic permittivity in r²SCAN, and wasn't made self-consistent. Fitted to the screening in the random-phase approximation on r²SCAN's bands, its inverse range is 1.65 Å⁻¹.", "The search can still miss a lower structure. In 91 settled defects of a random sample, twelve further random starting structures at each charge that they held lowered the least energy at some Fermi level by over 0.1 eV in 11, in r²SCAN's first supercell. The median of those falls was 0.4 eV (17% of the gap), and the largest 1.9 eV. Counting unstable charges too, 27 of 424 states fell by over 0.1 eV. This record's values include no such further random structures.", "To scale any error here, 0.1 eV is 1.7% of this crystal's gap in HSE06. The tests and other runs of ours that the methods' notes cite mostly used earlier builds of the programs."], "on r²SCAN": ["Aligned by the mean electrostatic potential, HSE06's valence-band top lies 0.70 eV below r²SCAN's, and its conduction-band bottom 0.11 eV above r²SCAN's, whose gap is 4.98 eV with the supercell's settings. Unless it is said below, a deep level stays put while those edges move, so its depth changes by that edge's shift.", "With r²SCAN, VASP also relaxed the states that are stable or nearly so in a larger supercell, of 280 atoms whose images lie 13.0 Å apart, and corrected them likewise. That changed their energies by −0.15 eV at +1, −0.24 eV at 0 and −0.39 eV at −1. The results include those changes, while the structures and the relaxation that follows a capture are the first cell's. Any other charge takes the change of the nearest one that was repeated. Counting from the valence-band top, the first cell alone gave (+1/0) at 3.74 eV; (0/−1) at 5.70 eV. A still larger cell might move (0/−1) and the formation energy by up to as much again, either way.", "At a charge of +1, it has 4 N at 1.81 Å, where B had 4 N at 1.56 Å. At a charge of 0, with one unpaired electron and 90% of the atoms' spin on one Ti, it has 4 N at 1.85 Å, where B had 4 N at 1.56 Å. At a charge of −1, with two unpaired electrons and 89% of the atoms' spin on one Ti, it has 4 N at 1.86 to 1.92 Å, where B had 4 N at 1.56 Å.", "At a charge of 0 the defect can capture a hole from the valence-band top, which frees 3.65 eV. The atoms then move, by 0.5 amu^½ Å in mass-weighted distance, and give 0.51 eV to phonons, so the emission peaks at 3.14 eV. Of that relaxation, 0.17 eV is the correction for the cell's size, mostly for the ions' polarisation beyond it. The motion and its forces are only those within the cell. By the forces that set off that motion, the phonons' mean energy is 127 meV, and so the Huang–Rhys factor is 4.0. That makes the band 0.60 eV wide at half its height in the cold, and 0.60 eV at 300 K. The two states' parabolas cross 4.9 eV up, which is the classical barrier to capture without light. Any error in HSE06's gap passes into these energies. Stiff modes rule the phonons' mean energy, so the Huang–Rhys factor is a lower bound. This isn't the light of a transition within Ti's own d or f shells, which wasn't calculated. In our tests of an earlier version of this method in GaN, emission peaks were 0.15 to 0.9 eV too low, or 4 to 26% of its gap.", "Where Ti has a partly filled d or f shell, its levels are less sure, since r²SCAN misplaces such a shell.", "With the Fermi level at the valence-band top, the formation energy is 20.18 eV at a charge of −2 and 27.84 eV at −3. By these runs those charges are never stable, and in a larger cell the defect may not keep them.", "N₂ is taken as no richer than at 1000 K and 1 bar, and all else is at 0 K.", "The supercell's shape and volume were held, and the strain around this Ti reaches its images, so the formation energies may be too high or too low.", "HSE06 often makes so wide a gap too narrow, by a few tenths of an eV or, in the widest, by over 2 eV, so levels may lie further from one edge or both than is given, and one just inside the true gap may be missed. The edges' error also passes into the formation energies of charged states, and of those with a shallow or localised carrier.", "The chemical potentials rest on energies at 0 K in r²SCAN, by our DFT code, of the elements, the host and any competing phases, each relaxed within its symmetry and searched for lower magnetic states in small cells. Those phases were picked from lists of known and predicted crystals by earlier calculations and learned potentials' estimates, so one may have been missed. Unmeasured cells that seem to be only the host with a little of the guest weren't counted.", "The formation energy depends only on the difference between the two chemical potentials, and other pairs may give the same."], "on HSE06": ["Our DFT code then relaxed the perfect cell and five of the defect's structures in HSE06, on the same lattice. The perfect cell's atoms hardly moved. The valence-band top is the perfect cell's highest level, moved by HSE06's step from its k-point to the true top, and the gap of 5.8 eV is HSE06's by our DFT code.", "At each structure's end our DFT code searched for a lower electronic state, with the net spin free. The atoms were held in that search, so it can miss a state that is lower only once they have moved. For the states that count it found none more than 0.03 eV lower.", "With r²SCAN, VASP also relaxed the states that are stable or nearly so in a larger supercell, of 280 atoms whose images lie 13.0 Å apart, and corrected them likewise. That changed their energies by −0.15 eV at +1, −0.24 eV at 0 and −0.39 eV at −1. HSE06 wasn't run in that cell, and its energies at those charges are given the same changes. A still larger cell might move a level by up to as much again, either way. Any other charge takes the change of the nearest one that was repeated.", "As the Fermi level rises through the gap, the defect's charge goes from +1 to 0, then −1. (+1/0) lies 3.25 eV above the valence-band top and 2.54 eV below the conduction-band bottom. (0/−1) lies 5.43 eV above the valence-band top and 0.36 eV below the conduction-band bottom.", "Counting from the valence-band top, the study from r²SCAN's energies, in the same gap, has (+1/0) at 3.65 eV; (0/−1) at 5.56 eV.", "At a charge of +1, it has 4 N at 1.80 Å, where B had 4 N at 1.56 Å. At a charge of 0, with one unpaired electron and 79% of the atoms' spin on one Ti, it has 4 N at 1.84 Å, where B had 4 N at 1.56 Å. At a charge of −1, with two unpaired electrons and 73% of the atoms' spin on one Ti, it has 4 N at 1.88 Å, where B had 4 N at 1.56 Å.", "The defect's own relaxation in HSE06 gained 0.01 eV at +1, 0.02 eV at 0, 0.03 eV at −1, 0.03 eV at −2 and 0.02 eV at −3.", "At a charge of 0 the defect can capture a hole from the valence-band top, which frees 3.25 eV. The atoms then move, by 0.4 amu^½ Å in mass-weighted distance, and give 0.50 eV to phonons, so the emission peaks at 2.75 eV. Of that relaxation, 0.18 eV is the correction for the cell's size, mostly for the ions' polarisation beyond it. The motion and its forces are only those within the cell. By the forces that set off that motion, the phonons' mean energy is 132 meV, and so the Huang–Rhys factor is 3.8. That makes the band 0.60 eV wide at half its height in the cold, and 0.61 eV at 300 K. The two states' parabolas cross 3.8 eV up, which is the classical barrier to capture without light. Any error in HSE06's gap passes into these energies. Stiff modes rule the phonons' mean energy, so the Huang–Rhys factor is a lower bound. This isn't the light of a transition within Ti's own d or f shells, which wasn't calculated. This hybrid's light, as it's calculated here, wasn't checked against measurement.", "Where Ti has a partly filled d or f shell, its levels are less sure, since its starting structures and spins come from semilocal functionals, and a hybrid too can misplace such a shell.", "HSE06 often makes so wide a gap too narrow, by a few tenths of an eV or, in the widest, by over 2 eV, so levels may lie further from one edge or both than is given, and one just inside the true gap may be missed."], "on DD-RSH-CAM": ["Our DFT code then relaxed the perfect cell and five of the defect's structures in DD-RSH-CAM, on the same lattice. The perfect cell's atoms hardly moved. The valence-band top is the perfect cell's highest level, moved by DD-RSH-CAM's step from its k-point to the true top, and the gap of 6.5 eV is DD-RSH-CAM's by our DFT code. DD-RSH-CAM's share of exact exchange falls from 100% at short range to 22% at long range, which is the inverse of the crystal's electronic permittivity, and is half way between at 0.3 Å.", "At each structure's end our DFT code searched for a lower electronic state, with the net spin free. The atoms were held in that search, so it can miss a state that is lower only once they have moved. For the states that count it found none more than 0.03 eV lower.", "With r²SCAN, VASP also relaxed the states that are stable or nearly so in a larger supercell, of 280 atoms whose images lie 13.0 Å apart, and corrected them likewise. That changed their energies by −0.15 eV at +1, −0.24 eV at 0 and −0.39 eV at −1. DD-RSH-CAM wasn't run in that cell, and its energies at those charges are given the same changes. A still larger cell might move a level by up to as much again, either way. Any other charge takes the change of the nearest one that was repeated.", "As the Fermi level rises through the gap, the defect's charge goes from +1 to 0, then −1. (+1/0) lies 3.61 eV above the valence-band top and 2.93 eV below the conduction-band bottom. (0/−1) lies 5.85 eV above the valence-band top and 0.69 eV below the conduction-band bottom.", "Counting from the valence-band top, the study from r²SCAN's energies, in HSE06's gap of 5.8 eV, has (+1/0) at 3.65 eV; (0/−1) at 5.56 eV. That puts (+1/0) 2.14 eV and (0/−1) 0.23 eV below HSE06's conduction-band bottom.", "At a charge of +1, it has 4 N at 1.80 Å, where B had 4 N at 1.56 Å. At a charge of 0, with one unpaired electron and 80% of the atoms' spin on one Ti, it has 4 N at 1.84 Å, where B had 4 N at 1.56 Å. At a charge of −1, with two unpaired electrons and 74% of the atoms' spin on one Ti, it has 4 N at 1.88 Å, where B had 4 N at 1.56 Å.", "In DD-RSH-CAM some of the charge is in a band at a charge of −3, so that state is left out.", "The defect's own relaxation in DD-RSH-CAM gained 0.02 eV at +1, 0.02 eV at 0, 0.05 eV at −1 and 0.07 eV at −2.", "At a charge of 0 the defect can capture a hole from the valence-band top, which frees 3.61 eV. The atoms then move, by 0.5 amu^½ Å in mass-weighted distance, and give 0.53 eV to phonons, so the emission peaks at 3.08 eV. Of that relaxation, 0.18 eV is the correction for the cell's size, mostly for the ions' polarisation beyond it. The motion and its forces are only those within the cell. By the forces that set off that motion, the phonons' mean energy is 132 meV, and so the Huang–Rhys factor is 4.0. That makes the band 0.62 eV wide at half its height in the cold, and 0.63 eV at 300 K. The two states' parabolas cross 4.4 eV up, which is the classical barrier to capture without light. Any error in DD-RSH-CAM's gap passes into these energies. Stiff modes rule the phonons' mean energy, so the Huang–Rhys factor is a lower bound. This isn't the light of a transition within Ti's own d or f shells, which wasn't calculated. This hybrid's light, as it's calculated here, wasn't checked against measurement.", "Where Ti has a partly filled d or f shell, its levels are less sure, since its starting structures and spins come from semilocal functionals, and a hybrid too can misplace such a shell."]}, "run_times": ["HSE06 single point, with a search for lower states, in our DFT code, 2 runs (128 atoms): 215 to 356 s each on 8 vCPUs (AMD EPYC, Intel Xeon).", "HSE06 relaxation, with a search for lower states, in our DFT code, 6 runs (128 atoms): 81 to 1,457 s each on 8 vCPUs (AMD EPYC, Intel Xeon).", "HSE06 band edges of the host in our DFT code (2 atoms): 5 s on 16 vCPUs (AMD EPYC).", "DD-RSH-CAM single point, with a search for lower states, in our DFT code, 2 runs (128 atoms): 271 to 544 s each on 8 vCPUs (AMD EPYC, Intel Xeon).", "DD-RSH-CAM relaxation, with a search for lower states, in our DFT code, 6 runs (128 atoms): 178 to 2,734 s each on 8 vCPUs (AMD EPYC, Intel Xeon).", "DD-RSH-CAM band edges of the host in our DFT code (2 atoms): 8 s on 16 vCPUs (AMD EPYC).", "HSE06 single point of a reference in our DFT code, 2 runs (2 to 12 atoms): 19 to 49 s each on 8 vCPUs (AMD EPYC, Intel Xeon).", "r²SCAN single point, with a search for lower states, in our DFT code, 4 runs (128 atoms): 38 to 318 s each on 8 vCPUs (AMD EPYC, Intel Xeon).", "r²SCAN single point of a reference in our DFT code, 2 runs (2 to 12 atoms): 3 to 10 s each on 8 vCPUs (AMD EPYC).", "G₀W₀ of the host in our DFT code (2 atoms): 7 s on 16 vCPUs (AMD EPYC).", "G₀W₀ of a doped supercell in our DFT code (128 atoms): 68 s on 16 vCPUs (Intel Xeon)."]}